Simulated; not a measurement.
{"formula": "CrMnPd6", "space_group": "P4/mmm", "property": "electric field gradients and quadrupole couplings", "method": {"name": "r²SCAN", "program": "our DFT code", "known_error": "In our tests on 74 crystals, none a known magnet or with a U, 83 quadrupole couplings lay typically 10% from the measured ones, but small ones can be far off, and in four salts with nearly degenerate d orbitals Fe's Mössbauer splittings were mostly 1.6 to 3 times too large."}, "notes": ["The gradients are for atoms at rest. Vzz is the tensor's principal value of largest size. A coupling is the size of eQVzz/h, for the isotope's tabulated quadrupole moment Q (Stone, IAEA, INDC(NDS)-0833, 2021). A site's number counts its element's sites in the structure's order.", "The gradients are those of the magnetic state, whose order, uneven filling of the orbitals or slight distortion can give a site a gradient or an asymmetry that the structure's symmetry forbids. Where it makes a site's atoms differ, the largest is given. An NQR line leaves out the hyperfine field of that order, which would split it.", "The remaining notes are on the crystal's structure and ground state.", "r²SCAN puts the magnetic metals Cr, Fe and Co too low in energy beside many of their compounds, so one that has been made can seem unstable, most of all where that element is among its competing phases.", "r²SCAN can give a metal moments that are too large, or that the real one lacks, and can choose the wrong order."], "caution": "Some of these results are doubtful; see the notes after them.", "structure": {"cell": {"a": 3.895, "c": 7.81}, "sites": [["Cr", "1a", 0, 0, 0], ["Mn", "1b", 0, 0, 0.5], ["Pd", "1c", 0.5, 0.5, 0], ["Pd", "1d", 0.5, 0.5, 0.5], ["Pd", "4i", 0, 0.5, 0.2489]], "relaxed_in": "r²SCAN", "starting_structure": "a calculated one from the Alexandria database"}, "values": {"sites": {"Cr": {"Vzz_1e21_V_per_m2": 0.5, "asymmetry": 0.0, "isotope": "53Cr", "quadrupole_coupling_size_MHz": 1.83, "highest_NQR_line_MHz": 0.916}, "Mn": {"Vzz_1e21_V_per_m2": 0.07, "asymmetry": 0.0, "Vzz_axis": "along c", "isotope": "55Mn", "quadrupole_coupling_size_MHz": 0.558, "highest_NQR_line_MHz": 0.168}, "Pd1": {"Vzz_1e21_V_per_m2": -3.7, "asymmetry": 0.0, "isotope": "105Pd", "quadrupole_coupling_size_MHz": 59.1, "highest_NQR_line_MHz": 17.7}, "Pd2": {"Vzz_1e21_V_per_m2": -2.41, "asymmetry": 0.0, "isotope": "105Pd", "quadrupole_coupling_size_MHz": 38.4, "highest_NQR_line_MHz": 11.5}, "Pd3": {"Vzz_1e21_V_per_m2": -2.74, "asymmetry": 0.23, "isotope": "105Pd", "quadrupole_coupling_size_MHz": 43.8, "highest_NQR_line_MHz": 13.0}}}, "ground_state": {"method": "r²SCAN", "program": "our DFT code", "energy_above_hull_meV_per_atom": 5, "magnetic_order": "antiferromagnetic"}, "notes_on_the_results": {"notes": ["At Mn, a coarser mesh of k-points changes the gradient by 32%.", "By Löwdin's projections, Mn's d orbitals hold 5.41 electrons, and dxy + dx²−y² − (dxz + dyz)/2 − dz² is 0.00, with z along the axis of Vzz. These counts move charge from anions to cations, so they compare only between sites with like neighbours, and to about 0.03 electron. A positive imbalance makes Vzz more positive, but uneven p orbitals, which aren't counted, often outweigh it.", "The gradient at Pd1, Pd2 and Pd3 is what is left of large parts that cancel. In our repeats of gradients over 0.3 × 10²¹ V/m² that passed our other checks, our DFT code's and VASP's sizes differed by over a quarter at 3 of 36 sites of Pd and 12 of 55 of Pt.", "At Cr, Pd1, Pd2 and Pd3, a coarser mesh of k-points may change the gradient by up to a quarter, or by 0.04 × 10²¹ V/m² where it is small."]}, "run_times": {"this_property": ["Our DFT code, r²SCAN single point with electric field gradients, 2 runs (32 atoms, spin-polarised): 48 s (128 k-points) and 98 s (256 k-points) on 16 vCPUs (AMD EPYC).", "Our DFT code, r²SCAN single point (32 atoms, 196 k-points, spin-polarised): 97 s on 16 vCPUs (AMD EPYC).", "Together these used 65 vCPU-minutes."]}}